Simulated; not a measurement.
{"formula": "Na3OsO4(OH)2", "space_group": "P2_1/m", "property": "effective masses", "method": {"name": "r²SCAN without spin–orbit coupling or phonons, as the bare bands' conductivity masses, averaged over each edge's carriers at 300 K", "program": "The DFT code and BoltzTraP2 26.3.1", "known_error": "We have no test on magnets or on bands as narrow as its electrons' and holes', whose masses depend strongly on the functional, and whose real carriers often hop as small polarons."}, "notes": ["A carrier's mass is the harmonic mean over directions.", "The distance to the next band is the least at one k-point, among the states within 0.1 eV of the edge.", "Spin–orbit coupling on its heavy atoms can change the masses markedly.", "The moments are held in their order, which a real crystal may have lost at 300 K. Another order, even of nearly the same energy, can halve or double a heavy mass.", "Values are capped at 50 mₑ. A heavier mass is only rough, and the interpolation's noise can make it far too light.", "The remaining notes are on the crystal's structure and ground state.", "The magnetic orders were compared without spin–orbit coupling, which is strong on Os, and can change which is lowest.", "r²SCAN can choose the wrong magnetic order, or give one to a crystal that really has none."], "caution": "Some of these results are doubtful; see the notes after them.", "structure": {"cell": {"a": 5.72, "b": 9.213, "c": 5.906, "beta": 118.01}, "sites": [["Na", "2e", 0.0179, 0.25, 0.4799], ["Na", "4f", 0.4542, 0.0726, 0.2492], ["Os", "2e", 0.7824, 0.25, 0.8789], ["O", "2e", 0.1322, 0.25, 0.0166], ["O", "2e", 0.4634, 0.25, 0.6077], ["O", "4f", 0.1776, 0.5821, 0.3541], ["O", "4f", 0.2572, 0.6085, 0.9283], ["H", "4f", 0.0149, 0.5288, 0.2505]], "relaxed_in": "r²SCAN", "starting_structure": "a measured one from the Crystallography Open Database"}, "values": {"electron_mass_mₑ": 12, "electron_masses_by_direction_mₑ": {"at 2° from [101]": 4.9, "along [10−1]": 30, "along b": 46}, "electron_density_of_states_mass_mₑ": 11, "effective_density_of_conduction_states_at_300_K_per_cm3": 9e+20, "distance_to_the_next_conduction_band_of_its_spin_eV": 0.0, "hole_mass_mₑ": 29, "hole_masses_by_direction_mₑ": {"along b": 19, "at 14° from c": 25, "at 14° from the normal to the bc plane": "over 50"}, "hole_density_of_states_mass_mₑ": 18, "effective_density_of_valence_states_at_300_K_per_cm3": 2e+21, "distance_to_the_next_valence_band_of_its_spin_eV": 0.0}, "ground_state": {"method": "r²SCAN", "program": "dft", "energy_above_hull_meV_per_atom": 0, "magnetic_order": "antiferromagnetic"}, "notes_on_the_results": {"notes": ["Holes: 18.9 mₑ along b, 24.9 at 14° from c and 86 at 14° from the normal to the bc plane, with a harmonic mean of 28.7. Their density-of-states mass, with all bands and valleys, is 18.5 mₑ. At the edge's own wavevector, the next band of its spin lies 0.07 eV lower. Among the states within 0.1 eV of the edge, that vertical distance falls to zero.", "The gap of these bands, 0.92 eV, is well under HSE06's, 2.20, so their edges may be other states than the real ones, or have other shapes.", "The magnetic cell is twice as large as the crystal's primitive cell. That folds the bands, so the next band can be the same one, brought from another wavevector.", "The remaining notes are on the crystal's structure and ground state.", "Without a U, the gap in r²SCAN of a compound with moments on an open d shell can be several times too narrow."]}, "run_times": {"this_property": ["r²SCAN single point with band energies, 5 runs (48 atoms, 72 k-points, spin-polarised): from 25 s (bands at 2 k-points) to 2.6 min (bands at 320 k-points) on 16 vCPUs (AMD EPYC), summing to 7.9 min.", "BoltzTraP2, band interpolation and Boltzmann transport (48 atoms, 16 bands, 172 irreducible k-points): 4 s on 4 vCPUs (AMD EPYC).", "Together these used 2.1 vCPU-hours."]}}